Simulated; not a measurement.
{"material": "amorphous Si₀.₉Al₀.₁O₁.₆₇N₀.₁₉ on 4H-SiC", "family": "amorphous insulators on GaN and silicon carbide", "design": {"channel": "4H-SiC", "host": "Si", "guest": "Al", "share": 0.1, "nitrogen": 0.1}, "what": "one cell of amorphous Si₀.₉Al₀.₁O₁.₆₇N₀.₁₉", "formula": "Al4N8O68Si37", "method": "Quenched from the melt with the learned potential PET-MAD, which also gave the vibrations, and relaxed with its cell in r²SCAN (our DFT code). The gap with vibrations is from one snapshot, so its difference from the gap at rest is noisy. A gap is at Γ. It passes over one filled level for every 20 anions, and up to as many empty ones that are spread over fewer than ten atoms. The optical permittivity is from r²SCAN in VASP.", "check_against_measurements": {"summary": "Barriers for holes were compared with 18 photoemission values from three groups, mostly of simple oxides on GaN. A change of insulator within one group's values was 0.63 eV off, against 1.03 eV for predicting no change, but among the metal oxides alone it was hardly better than predicting no change. Barriers for electrons failed the same check (1.6 eV off, no better than no change), and oxynitrides, the interface's own dipole and the other properties are unchecked.", "properties": {"barrier for holes": {"bar": "missed, with an error in a change of 0.63 eV, where 0.5 was allowed and predicting no change gives 1.03", "least_change_taken_as_resolved": "0.65 eV"}}, "failed": {"barrier for electrons": "an error in a change of 1.63 eV, against a bar of 0.50 and 1.60 for predicting no change"}}, "known_limit": "Against 12 measured cases on GaN and SiC, ten of this method's conduction edges were within about 0.8 eV, as often high as low. MgO's was about 3 eV too low, and that of an oxide of Al and Ti 1.5 eV too high. So a change in the barrier for electrons between insulators was no better than predicting none.", "caveats": ["By our own rule, a cell is partly crystallised if its cations' strongest Bragg peak is over half a perfect crystal's. Glassy ones have 0.15 to 0.4 of it, and some lie between.", "The hybrid's gaps of these glasses can miss those of real films by about 2 eV either way. Silica's is 9.9 eV against a measured 8.9 (Afanas'ev and Stesmans, 2000), and MgO's barriers on GaN are 2.3 eV for holes and 0.1 for electrons, against a measured 1.2 and 2.8 (Supardan and colleagues, 2019)."], "quench_ps": 13.8, "partly_crystallised": false, "density_g_cm3": 2.449, "optical_permittivity_zz": 2.378, "gap_ev": {"r2scan": 4.993, "hse06": 6.021, "dielectric_dependent_pbe0": 8.449, "dielectric_dependent_pbe0_with_vibrations": 7.902}, "cations": {"Al": {"anions_around": 4.0, "median_bond_angstrom": 1.745}, "Si": {"anions_around": 4.054, "median_bond_angstrom": 1.63}}, "largest_force_left_ev_angstrom": 0.034, "structure_from_learned_potential": {"lattice_angstrom": [[11.68, 0.0, 0.0], [0.0, 11.68, 0.0], [0.0, 0.0, 11.68]], "sites_fractional": [["O", 0.5383, 0.9391, 0.5846], ["Si", 0.4654, 0.6212, 0.2486], ["O", 0.3691, 0.5041, 0.9879], ["O", 0.8018, 0.6237, 0.1841], ["Si", 0.8286, 0.6455, 0.3172], ["O", 0.1266, 0.5147, 0.3218], ["Si", 0.694, 0.6037, 0.8958], ["O", 0.0217, 0.7561, 0.1861], ["O", 0.5704, 0.9758, 0.212], ["Al", 0.1717, 0.9979, 0.4016], ["O", 0.3247, 0.6043, 0.7249], ["O", 0.28, 0.9325, 0.3214], ["N", 0.5392, 0.55, 0.3605], ["O", 0.9067, 0.2918, 0.0267], ["O", 0.7151, 0.6887, 0.3813], ["O", 0.8935, 0.5282, 0.6395], ["O", 0.2278, 0.0627, 0.0238], ["O", 0.578, 0.3098, 0.3161], ["Si", 0.6403, 0.2909, 0.5965], ["Si", 0.7584, 0.5032, 0.6561], ["O", 0.0383, 0.6672, 0.5261], ["O", 0.2918, 0.2287, 0.5127], ["O", 0.9111, 0.7555, 0.3588], ["O", 0.3723, 0.7145, 0.9166], ["O", 0.1145, 0.5272, 0.6906], ["Si", 0.8243, 0.5121, 0.1033], ["Si", 0.4486, 0.6177, 0.9847], ["O", 0.7246, 0.575, 0.766], ["Si", 0.4896, 0.0385, 0.1081], ["Al", 0.281, 0.1816, 0.0965], ["O", 0.8993, 0.5352, 0.3599], ["Si", 0.7495, 0.8407, 0.9941], ["O", 0.3747, 0.3868, 0.3848], ["Al", 0.7185, 0.005, 0.2269], ["Si", 0.9071, 0.0028, 0.1007], ["O", 0.8022, 0.9736, 0.7116], ["N", 0.9931, 0.3332, 0.2806], ["Si", 0.1198, 0.7403, 0.0914], ["O", 0.1706, 0.2213, 0.187], ["Si", 0.9902, 0.7851, 0.4734], ["O", 0.9619, 0.5147, 0.0749], ["O", 0.3466, 0.5486, 0.2432], ["O", 0.2782, 0.4012, 0.8026], ["Si", 0.4684, 0.8193, 0.583], ["O", 0.7496, 0.7268, 0.9173], ["Si", 0.6359, 0.2015, 0.3862], ["O", 0.5701, 0.1088, 0.0122], ["Si", 0.0238, 0.1467, 0.7177], ["N", 0.5135, 0.3553, 0.5412], ["Si", 0.9137, 0.1886, 0.9327], ["Si", 0.2204, 0.5923, 0.2661], ["O", 0.0882, 0.114, 0.3669], ["O", 0.3631, 0.8118, 0.4924], ["O", 0.0613, 0.8786, 0.3859], ["N", 0.639, 0.1525, 0.663], ["Si", 0.0819, 0.7916, 0.8577], ["Si", 0.2644, 0.125, 0.6003], ["O", 0.4165, 0.8026, 0.71], ["O", 0.1974, 0.7767, 0.7818], ["O", 0.0963, 0.9059, 0.9328], ["O", 0.768, 0.0655, 0.0873], ["O", 0.7185, 0.3723, 0.6784], ["Si", 0.0799, 0.5503, 0.0174], ["O", 0.8924, 0.1701, 0.6629], ["O", 0.1501, 0.4466, 0.9706], ["N", 0.8632, 0.9444, 0.236], ["O", 0.9657, 0.0789, 0.9972], ["Si", 0.2831, 0.4052, 0.9416], ["O", 0.4484, 0.7626, 0.2911], ["O", 0.9392, 0.1605, 0.1959], ["Si", 0.0106, 0.4495, 0.3626], ["Si", 0.694, 0.0715, 0.9641], ["Si", 0.9793, 0.8687, 0.2587], ["N", 0.0762, 0.6849, 0.9617], ["O", 0.7154, 0.1266, 0.3088], ["O", 0.0357, 0.4354, 0.4986], ["O", 0.6854, 0.9406, 0.9186], ["O", 0.8005, 0.3954, 0.1763], ["O", 0.1676, 0.6098, 0.1308], ["Si", 0.3639, 0.3448, 0.5171], ["Si", 0.6192, 0.6267, 0.4602], ["Si", 0.7745, 0.1139, 0.7232], ["Si", 0.0208, 0.5395, 0.5896], ["O", 0.93, 0.862, 0.5678], ["O", 0.2165, 0.8362, 0.0965], ["O", 0.3098, 0.2875, 0.9979], ["O", 0.0519, 0.9646, 0.1528], ["O", 0.8782, 0.8839, 0.0204], ["N", 0.7802, 0.15, 0.8705], ["O", 0.6792, 0.8225, 0.1108], ["O", 0.7514, 0.5161, 0.9879], ["O", 0.0246, 0.0071, 0.7218], ["O", 0.2325, 0.7138, 0.3304], ["O", 0.968, 0.8034, 0.7777], ["Si", 0.2498, 0.4916, 0.7027], ["Si", 0.155, 0.9555, 0.048], ["Al", 0.531, 0.8233, 0.1391], ["Si", 0.9267, 0.9123, 0.6989], ["O", 0.5575, 0.5935, 0.9024], ["O", 0.4456, 0.9164, 0.0582], ["O", 0.5398, 0.1258, 0.4594], ["O", 0.7148, 0.269, 0.4809], ["N", 0.4982, 0.6617, 0.1143], ["O", 0.5552, 0.7183, 0.5408], ["O", 0.2894, 0.4391, 0.5834], ["Si", 0.0627, 0.2007, 0.2654], ["Si", 0.5265, 0.0779, 0.5918], ["O", 0.2194, 0.0114, 0.5396], ["O", 0.0089, 0.2185, 0.8362], ["Si", 0.9002, 0.2963, 0.1683], ["Si", 0.331, 0.8121, 0.3582], ["Si", 0.3281, 0.728, 0.7859], ["Si", 0.5127, 0.4051, 0.3923], ["O", 0.1537, 0.1765, 0.6742], ["O", 0.6899, 0.5414, 0.5421], ["O", 0.3978, 0.1031, 0.6487], ["O", 0.404, 0.1292, 0.1602]]}, "structure_after_r2scan": {"lattice_angstrom": [[11.426, 0.021, -0.254], [0.021, 11.824, 0.095], [-0.254, 0.095, 11.784]], "sites_fractional": [["O", 0.5352, 0.9379, 0.5849], ["Si", 0.4608, 0.6286, 0.2538], ["O", 0.3805, 0.5028, 0.9972], ["O", 0.7973, 0.6216, 0.1862], ["Si", 0.8239, 0.6422, 0.3191], ["O", 0.1225, 0.5163, 0.3278], ["Si", 0.694, 0.6125, 0.8871], ["O", 0.0189, 0.7557, 0.1874], ["O", 0.5836, 0.9631, 0.19], ["Al", 0.1702, 0.9953, 0.4066], ["O", 0.3291, 0.6019, 0.7306], ["O", 0.2766, 0.9296, 0.3281], ["N", 0.5351, 0.551, 0.365], ["O", 0.9158, 0.292, 0.0226], ["O", 0.7119, 0.6875, 0.3826], ["O", 0.8945, 0.5283, 0.6487], ["O", 0.2276, 0.0655, 0.0369], ["O", 0.5582, 0.3137, 0.3164], ["Si", 0.6431, 0.2873, 0.5908], ["Si", 0.7577, 0.4977, 0.6584], ["O", 0.0352, 0.6647, 0.5308], ["O", 0.2867, 0.2292, 0.5099], ["O", 0.9096, 0.7517, 0.3573], ["O", 0.3629, 0.7133, 0.9216], ["O", 0.1177, 0.5235, 0.6964], ["Si", 0.8237, 0.5167, 0.1029], ["Si", 0.4489, 0.6221, 0.9914], ["O", 0.7103, 0.5603, 0.765], ["Si", 0.4918, 0.0363, 0.0943], ["Al", 0.2833, 0.1816, 0.1101], ["O", 0.8928, 0.5304, 0.3636], ["Si", 0.752, 0.8399, 0.9687], ["O", 0.3595, 0.3981, 0.3932], ["Al", 0.7244, 0.0178, 0.2214], ["Si", 0.9079, 0.996, 0.0942], ["O", 0.8052, 0.9767, 0.7051], ["N", 0.9954, 0.3341, 0.2837], ["Si", 0.1175, 0.7431, 0.095], ["O", 0.1781, 0.2147, 0.2055], ["Si", 0.9885, 0.7824, 0.4747], ["O", 0.9634, 0.5177, 0.0781], ["O", 0.3429, 0.5519, 0.2441], ["O", 0.2849, 0.4008, 0.8164], ["Si", 0.4685, 0.8165, 0.588], ["O", 0.7585, 0.7336, 0.8842], ["Si", 0.6241, 0.2041, 0.3803], ["O", 0.5676, 0.1073, 0.9982], ["Si", 0.0301, 0.145, 0.7193], ["N", 0.5125, 0.3523, 0.539], ["Si", 0.9212, 0.1879, 0.9326], ["Si", 0.2159, 0.5927, 0.2723], ["O", 0.0807, 0.1089, 0.3732], ["O", 0.3546, 0.8066, 0.5015], ["O", 0.0603, 0.8752, 0.389], ["N", 0.6423, 0.1509, 0.6565], ["Si", 0.0855, 0.7946, 0.8588], ["Si", 0.2656, 0.1265, 0.5996], ["O", 0.4222, 0.7972, 0.7151], ["O", 0.1955, 0.7751, 0.7784], ["O", 0.1066, 0.9076, 0.9321], ["O", 0.7696, 0.0639, 0.0783], ["O", 0.7272, 0.365, 0.6721], ["Si", 0.0801, 0.5566, 0.02], ["O", 0.8962, 0.1722, 0.6627], ["O", 0.1528, 0.4573, 0.9726], ["N", 0.8626, 0.9431, 0.2289], ["O", 0.9709, 0.0782, 0.0011], ["Si", 0.2868, 0.4084, 0.9537], ["O", 0.4426, 0.7585, 0.3062], ["O", 0.9382, 0.166, 0.1967], ["Si", 0.0086, 0.4474, 0.3678], ["Si", 0.6943, 0.0729, 0.9533], ["Si", 0.9799, 0.8657, 0.2591], ["N", 0.0745, 0.6907, 0.9641], ["O", 0.6996, 0.1362, 0.296], ["O", 0.0344, 0.4354, 0.5046], ["O", 0.6853, 0.9465, 0.9022], ["O", 0.8007, 0.395, 0.1649], ["O", 0.1636, 0.6125, 0.1358], ["Si", 0.3592, 0.3446, 0.5213], ["Si", 0.617, 0.6277, 0.4631], ["Si", 0.7791, 0.1143, 0.7202], ["Si", 0.0204, 0.5375, 0.5942], ["O", 0.9307, 0.8614, 0.5648], ["O", 0.219, 0.8349, 0.1047], ["O", 0.3059, 0.2932, 0.0177], ["O", 0.0529, 0.9598, 0.153], ["O", 0.8807, 0.8835, 0.0109], ["N", 0.7845, 0.1504, 0.8658], ["O", 0.6773, 0.802, 0.0726], ["O", 0.7529, 0.53, 0.9847], ["O", 0.0319, 0.007, 0.7167], ["O", 0.2248, 0.7118, 0.3362], ["O", 0.9675, 0.8088, 0.7777], ["Si", 0.2555, 0.4879, 0.713], ["Si", 0.1589, 0.9548, 0.0524], ["Al", 0.5376, 0.8247, 0.1157], ["Si", 0.9305, 0.9142, 0.6931], ["O", 0.5568, 0.6146, 0.9072], ["O", 0.4409, 0.9194, 0.0428], ["O", 0.5353, 0.1223, 0.4545], ["O", 0.7115, 0.2655, 0.4744], ["N", 0.4924, 0.6702, 0.1216], ["O", 0.5581, 0.7194, 0.544], ["O", 0.2921, 0.4301, 0.5991], ["Si", 0.0625, 0.2001, 0.2736], ["Si", 0.5274, 0.0757, 0.5873], ["O", 0.2209, 0.012, 0.5436], ["O", 0.019, 0.2105, 0.8391], ["Si", 0.9055, 0.2998, 0.1629], ["Si", 0.3262, 0.808, 0.3657], ["Si", 0.3289, 0.7254, 0.7871], ["Si", 0.5021, 0.4094, 0.395], ["O", 0.1595, 0.177, 0.6759], ["O", 0.6896, 0.5392, 0.5429], ["O", 0.4032, 0.1067, 0.6472], ["O", 0.4173, 0.1251, 0.1596]]}, "run_times": ["r²SCAN and HSE06 on the channel's crystal in our DFT code (8 atoms): 8 s on 16 vCPUs (Intel Xeon).", "melt, quench and vibrations of the glass with PET-MAD, 6 runs (117 atoms): 2,857 to 3,039 s each on 4 vCPUs (AMD EPYC).", "r²SCAN relaxation of the glass in our DFT code, 6 runs (117 atoms): 100 to 266 s each on 16 vCPUs (AMD EPYC, Intel Xeon).", "levels of the glass in our DFT code, once with HSE06 and twice with dielectric-dependent PBE0, 6 runs (117 atoms): 205 to 927 s each on 16 vCPUs (AMD EPYC, Intel Xeon).", "melt and quench of the insulator on the channel with PET-MAD, 10 runs (291 atoms): 1,005 to 1,940 s each on 16 vCPUs (AMD EPYC, Intel Xeon).", "r²SCAN relaxation of the stack in our DFT code, 10 runs (387 atoms): 140 to 249 s each on 16 vCPUs (AMD EPYC, Intel Xeon)."]}